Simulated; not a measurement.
{"formula": "YCu5In7", "space_group": "Imm2", "property": "Bader charges", "method": {"name": "r²SCAN, with Bader's analysis of the density", "program": "our DFT code", "known_error": "In our tests on over 100 crystals, our DFT code's and VASP's mean charges of an element differed by 0.01 e in the median, and by about 0.3 e at most, in perchlorates, where our DFT code's match a calculation with all the electrons."}, "notes": ["Sites are numbered by element in the order of the structure's list, and are given only where an element's atoms differ by 0.05 e or more.", "A Bader charge is not an oxidation state: in a salt it's usually smaller, and in an alloy it also counts how the atoms share the space.", "Our own script averages the atoms' charges, and gives any maximum of the density on a bond between two like atoms of a non-metal or metalloid to those atoms.", "Electrons between the atoms, as in an electride, count as an atom's unless the density has a maximum there."], "values": {"mean_charges_e": {"Y": 1.54, "Cu": -0.25, "In": -0.04}, "charges_of_unlike_sites_e": {"In1": -0.11, "In2": 0.02, "In3": -0.09, "In4": -0.07, "In5": 0.02}, "mean_basin_volumes_Å3": {"Y": 17.3, "Cu": 15.1, "In": 21.3}}, "structure": {"cell": {"a": 5.573, "b": 9.336, "c": 9.296}, "sites": [["Y", "2a", 0, 0, 0], ["Cu", "2b", 0, 0.5, 0.2638], ["Cu", "8e", 0.2414, 0.2437, 0.7511], ["In", "2a", 0, 0, 0.3451], ["In", "2a", 0, 0, 0.6634], ["In", "2b", 0, 0.5, 0.7326], ["In", "4d", 0, 0.3082, 0.4868], ["In", "4d", 0, 0.3375, 0.0147]], "relaxed_in": "r²SCAN", "starting_structure": "a calculated one from the Materials Project"}, "ground_state": {"method": "r²SCAN", "program": "our DFT code", "energy_above_hull_meV_per_atom": 60, "magnetic_order": "none"}, "run_times": {"this_property": ["Our DFT code, r²SCAN single point with Bader charges (13 atoms, 360 k-points): 28 s on 16 vCPUs (AMD EPYC)."]}}